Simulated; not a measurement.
{"formula": "Sr5SeS4", "space_group": "C2/m", "property": "band gap", "method": {"name": "HSE06, without phonons or spin–orbit coupling, but for the values that name the coupling", "program": "dft", "known_error": "In our tests on 150 semiconductors to which it gave 1 to 4 eV, HSE06 missed the measured gap by 0.3 eV on average, and was up to about 1 eV too narrow in ionic ones."}, "notes": ["In our tests on 16 gaps under 4 eV, HSE06 with the coupling was 0.2 eV narrower than measured on average, and it can be 1 eV narrower in an ionic crystal.", "Coordinates of k are in the reciprocal axes of the conventional cell."], "values": {"band_gap_eV": 3.29, "gap_type": "indirect", "valence_top_at": "Γ", "conduction_bottom_at": "zone-boundary point k = (0.5, 0.5, 0)", "least_direct_gap_eV": 3.67, "least_direct_gap_at": "zone-boundary point k = (1, 0, 0)", "band_gap_with_spin_orbit_eV": 3.23}, "structure": {"cell": {"a": 14.216, "b": 4.285, "c": 10.502, "beta": 119.5}, "sites": [["Sr", "2a", 0, 0, 0], ["Sr", "4i", 0.2019, 0, 0.8045], ["Sr", "4i", 0.3969, 0, 0.6034], ["Se", "2c", 0, 0, 0.5], ["S", "4i", 0.2007, 0, 0.2981], ["S", "4i", 0.4008, 0, 0.0996]], "relaxed_in": "r²SCAN+rVV10", "starting_structure": "a calculated one from the Alexandria database"}, "ground_state": {"method": "r²SCAN+rVV10", "program": "dft", "energy_above_hull_meV_per_atom": 5, "band_gap_eV": 2.73, "magnetic_order": "none"}, "notes_on_the_results": {"notes": ["The gap with spin–orbit coupling is HSE06's, less the 0.06 eV that the coupling takes from the gap in r²SCAN on this structure."]}, "run_times": {"this_property": ["HSE06 single point with band energies (10 atoms, 36 k-points, bands at 3 k-points): 21 s on 16 vCPUs (AMD EPYC).", "r²SCAN single point, 2 runs (10 atoms): 6 s (36 k-points) and 16 s (144 k-points) on 4 vCPUs (AMD EPYC).", "r²SCAN single point with band energies (10 atoms, 36 k-points, bands at 86 k-points): 8 s on 16 vCPUs (AMD EPYC).", "r²SCAN single point with band energies (10 atoms, 36 k-points, bands at 33 k-points): 13 s on 4 vCPUs (AMD EPYC).", "r²SCAN+SOC single point with band energies (10 atoms, 36 k-points, with a search for the band edges over many further k-points): 18 s on 16 vCPUs (AMD EPYC).", "Together these used 15 vCPU-minutes.", "Of these, the runs added for a study of the band edges with spin–orbit coupling (methods run: r²SCAN, r²SCAN+SOC) used 9.3 vCPU-minutes.", "A calculation may also rest on runs that weren't added for it."]}}